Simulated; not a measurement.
{"formula": "La5YN6", "space_group": "C2/m", "property": "refractive index and optical absorption", "method": {"name": "r²SCAN by independent particles, moved to HSE06's gap, without excitons, local fields, phonons or spin–orbit coupling", "program": "dft", "known_error": "In our tests on 54 crystals with direct gaps over 1.2 eV, it missed the refractive index measured below the gap by 3% on average, while Abbe numbers were about a quarter too high, and absorption near the edge was often only half the measured."}, "notes": ["Coordinates of k are in the reciprocal axes of the conventional cell."], "caution": "Some of these results are doubtful; see the notes after them.", "structure": {"cell": {"a": 6.42, "b": 11.121, "c": 6.408, "beta": 109.45}, "sites": [["La", "2a", 0, 0, 0], ["La", "4g", 0, 0.3361, 0], ["La", "4h", 0, 0.1673, 0.5], ["Y", "2d", 0, 0.5, 0.5], ["N", "4i", 0.2609, 0, 0.7464], ["N", "8j", 0.2417, 0.3397, 0.7436]], "relaxed_in": "r²SCAN", "starting_structure": "a calculated one from the Alexandria database"}, "values": {"refractive_index_at_long_wavelengths": 3.14, "electronic_permittivity": 9.85, "refractive_index_at_589_nm": 2.71, "refractive_index_at_589_nm_by_polarisation": {"at 34° from a": 2.67, "along b": 2.72, "at 54° from c": 2.73}, "birefringence_at_long_wavelengths": 0.043, "birefringence_at_589_nm": 0.056, "abbe_number": null, "onset_of_direct_absorption_at_1_per_μm_eV": 0.9, "onset_above_band_gap_eV": 0.08, "onset_of_direct_absorption_at_10_per_μm_eV": 1.08, "direct_absorption_at_589_nm_per_μm": 17, "efficiency_of_an_ideal_solar_cell_0.5_μm_thick_by_direct_absorption_percent": 25.6}, "ground_state": {"method": "r²SCAN", "program": "dft", "energy_above_hull_meV_per_atom": 36, "magnetic_order": "none"}, "notes_on_the_results": {"notes": ["Every transition is moved up by 0.51 eV, which makes the least direct gap 0.83 eV, as in HSE06. That is also its band gap, to within 0.02 eV.", "The transition across r²SCAN's least direct gap, at the zone-boundary point k = (0, 1, 0), is forbidden or nearly so: its Kane energy 2|p|²/m is under 0.01 eV. The first transition at that point whose mean Kane energy is 1 eV or more lies 0.09 eV higher.", "The polarisations' onsets lie close together: their spread, from where one reaches 1 per μm to where all do, is 0.07 eV.", "Up to 8 eV, the mean ε₂, smoothed, has peaks of 6.3 at 1.2 eV and 6.9 at 6.3 eV.", "Light of 589 nm lies above the direct gap, so the index there is the real part of a complex one, which we haven't tested and which can change fast with the wavelength. The mean index doesn't rise from 656 nm to 486, where it is 2.77 and 2.60, so it has no Abbe number.", "Sunlight (AM1.5G) offers 53.3 mA/cm² above the band gap of 0.82 eV, of which a film 500 nm thick on a mirror, with no reflection at its front, absorbs 52.0. With only the radiative loss of a perfect absorber with that gap, a film's efficiency would be 25.6%. That is as uncertain as the absorption near the edge.", "The shift exceeds the gap that it corrects, so the strength of the absorption near the edge is uncertain. r²SCAN misplaces the f levels of La, so the transitions from or to them are unreliable.", "Spin–orbit coupling, which is left out, narrows the least direct gap by 0.08 eV, and may move the onsets by as much.", "The onsets share the error of HSE06's gap. In our tests on 27 semiconductors to which it gave under 1 eV, HSE06 missed the measured gap by 0.2 eV on average.", "The remaining notes are on the crystal's structure and ground state.", "In r²SCAN, a gap as narrow as this crystal's is often half the real one, or less."]}, "run_times": {"this_property": ["HSE06 single point with band energies (12 atoms, 80 k-points, bands at 2 k-points): 30 s on 16 vCPUs (AMD EPYC).", "r²SCAN single point with independent-particle optics, 2 runs (12 atoms, 180 k-points): 33 s (1 k-point for the optics, 80 empty bands) and 29 min (109 empty bands) on 4 vCPUs (AMD EPYC).", "Together these used 2.1 vCPU-hours."]}}